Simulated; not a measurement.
{"formula": "Rb2NiF6", "space_group": "Fm-3m", "property": "barrier to an ion's migration", "of": {"ion": "F", "charge": -1, "mechanism": "interstitial", "path": "the easiest"}, "method": {"name": "r²SCAN+U (U = 2.4 eV on Ni) in a supercell, on paths from nudged elastic bands in the learned potential PET-MAD", "program": "The DFT code, with UPET 0.3.1 and ASE 3.30 for the paths", "known_error": "For insulators' own interstitials we have compared only four barriers with measurements, and plain r²SCAN was 0.2 to 0.4 eV too low for F in three fluorites, and 0.06 for Ag in AgBr."}, "notes": ["The remaining notes are on the crystal's structure and ground state.", "In a compound of low-spin Fe, Co or Ni without moments, the gap in r²SCAN+U can be too wide as well as too narrow."], "caution": "Some of these results are doubtful; see the notes after them.", "values": {"barrier_eV": null}, "structure": {"cell": {"a": 8.408}, "sites": [["Rb", "8c", 0.25, 0.25, 0.25], ["Ni", "4a", 0, 0, 0], ["F", "24e", 0.2117, 0, 0]], "relaxed_in": "r²SCAN+U (U = 2.4 eV on Ni)", "starting_structure": "a measured one from the Crystallography Open Database"}, "ground_state": {"method": "r²SCAN+U", "program": "dft", "energy_above_hull_meV_per_atom": 0, "magnetic_order": "none"}, "notes_on_the_results": {"notes": ["No barrier is given, since with the charge of F as a simple ion, the saddle's supercell has a filled level that is no lower than the bottom of the crystal's conduction band, so the interstitial wouldn't keep that charge in r²SCAN+U.", "The search ran in the learned potential PET-MAD, in a supercell of 72 atoms that repeats every 11.9 Å, with the crystal's lattice held. The interstitial is made by adding F⁻, against a uniform background charge.", "As the potential relaxes it in this supercell, without DFT, the interstitial is at (0.00, 0.00, 0.50), with 8 Rb at 3.53 to 3.61 Å and 6 F at 2.45 to 2.50 Å.", "Energies are counted from the interstitial's lowest form, and the potential's values, in the same supercell, are in brackets. Those values, all of the potential's other figures below and the lengths of the hops come from structures that the potential relaxed and DFT didn't. The hop calculated in r²SCAN+U is one of 5.95 Å along ⟨110⟩, with its saddle at 1.41 eV (0.96).", "The potential's own energies, on structures that it relaxed and DFT didn't, give 0.96 eV in this supercell. Taken as they stand, DFT's give a path in all three directions at 1.41 eV. That figure fails a check, so it may be far off, and doesn't count as a value.", "In the supercell the potential has 0.96 eV for the saddle that limits its own easiest path, and on the same structures, with no atom moved, a second potential, PET-OMat, has 0.62 eV."]}, "run_times": {"this_property": ["The learned potential PET-MAD, relaxations and nudged elastic bands for an interstitial's hops, then single points of the smaller cell in PET-OMat (73 atoms, at least 3 paths, minima and saddles relaxed again with 289 atoms): 45 min on 16 vCPUs (AMD EPYC).", "The learned potential PET-MAD, finite-difference Hessian to precondition DFT's steps, 2 runs (73 atoms): 80 to 91 s each on 4 vCPUs (AMD EPYC).", "r²SCAN+U single point, 5 runs (73 atoms, 1 k-point, charged cell): 12 to 16 s each on 4 vCPUs (AMD EPYC), summing to 70 s.", "Together these used 12 vCPU-hours."]}}